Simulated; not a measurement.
{"formula": "Si3N4", "space_group": "Fd-3m", "property": "point defect", "of": {"defect": "interstitial H"}, "method": {"name": "r²SCAN supercell at one k-point, searched from several starting structures in PBEsol, corrected for its size, and set against HSE06's band edges", "program": "VASP 6.6.1, with our DFT code for the band edges and the permittivity, and pydefect 0.10.1 for the correction", "known_error": "Hydrogen's levels were 0.07 eV from measured ones on average in eight semiconductors, though in wide gaps it came out deep where a shallow state is also seen; formation energies were 0.5 eV off for Schottky and Frenkel pairs, nearly all in halides, and a like calculation of neutral oxygen vacancies was 0.8 eV off."}, "notes": ["Charges from +1 to −1 were calculated, in a supercell of 84 atoms whose images lie 9.5 Å apart. There, at one mean-value k-point, away from Γ, VASP relaxed eleven defect structures with PBEsol, and then, with r²SCAN, the best at each charge that the defect held. A relaxation stops, often at its first step in the second functional, once it is predicted to gain under 4 meV more in the first or 8 meV in the second, and that gain is counted. One that runs out of steps may have up to 50 meV left. The size correction (after Kumagai and Oba) uses a static permittivity of 12.0.", "H₂ is taken as no richer than at 1000 K and 1 bar, and all else is at 0 K.", "Only its likeliest places were calculated, so a lower one may have been missed. Only the nearest neighbours are listed, so longer bonds may be left out. HSE06 often makes so wide a gap too narrow, by a few tenths of an eV or, in the widest, by over 2 eV, so levels may lie further from one edge or both than is given, and one just inside the true gap may be missed. The edges' error also passes into the formation energies of charged states, and of those with a shallow or localised carrier.", "The remaining notes are on the crystal's structure and ground state.", "The gap in r²SCAN is typically 20 to 30% too narrow, by our tests."], "structure": {"origin_choice": 2, "cell": {"a": 7.73}, "sites": [["Si", "8a", 0.125, 0.125, 0.125], ["Si", "16d", 0.5, 0.5, 0.5], ["N", "32e", 0.2574, 0.2574, 0.2574]], "relaxed_in": "r²SCAN", "starting_structure": "a calculated one from the Open Quantum Materials Database"}, "values": {"host_band_gap_eV": 4.75, "stable_charges": [1, -1], "transition_levels": [{"charges": "+1/-1", "above_valence_band_eV": 2.99, "below_conduction_band_eV": 1.76}], "formation_energy_with_fermi_level_at_valence_band_top_eV": {"+1": 0.2, "0": 4.17, "-1": 6.19}, "formation_energy_with_fermi_level_in_mid_gap_eV": 2.58, "growth_for_these_energies": {"favours_the_defect": "most", "chemical_potentials_from_elements_at_0_K_eV": {"H": -0.71}, "in_equilibrium_with": ["H₂ gas at 1000 K and 1 bar"]}}, "ground_state": {"method": "r²SCAN", "program": "our DFT code", "energy_above_hull_meV_per_atom": 161, "magnetic_order": "none"}, "notes_on_the_results": {"notes": ["Aligned by the mean electrostatic potential, HSE06's valence-band top lies 0.69 eV below r²SCAN's, and its conduction-band bottom 0.05 eV above r²SCAN's, whose gap is 4.02 eV with the supercell's settings. Unless it is said below, a deep level stays put while those edges move, so its depth changes by that edge's shift.", "The level (+1/−1) takes more than one electron at once (negative U), and there the charge 0 lies 0.98 eV higher.", "At a charge of +1, it has 1 N at 1.06 Å. At a charge of −1, it has 2 Si at 1.52 Å.", "The remaining notes are on the crystal's structure and ground state.", "The crystal lies 161 meV per atom above another structure of this formula, a measured one (COD 2102550) in space group P6_3/m."]}, "run_times": {"this_property": ["Our DFT code, r²SCAN single point (14 atoms, 5×5×5 k-mesh): 6 s on 4 vCPUs (AMD EPYC).", "Our DFT code, HSE06 single point with band energies (14 atoms, 4×4×4 k-mesh, bands at 1 k-point): 15 s on 16 vCPUs (AMD EPYC).", "Our DFT code, r²SCAN single point with band energies (14 atoms, 6×6×6 k-mesh, bands at 4 k-points): 5 s on 4 vCPUs (AMD EPYC).", "Our DFT code, r²SCAN DFPT Γ-point phonons, permittivity and Born charges with their ground state (14 atoms, 5×5×5 k-mesh, further k-points of its own for the field's response): 12 s on 16 vCPUs (AMD EPYC).", "pydefect, finite-size charge corrections, 16 runs: 2 to 4 s each on 4 vCPUs (AMD EPYC), summing to 40 s.", "Its runs, timed or not, include those on the perfect crystal, and any on an element, but not those behind its hull of competing phases."]}}